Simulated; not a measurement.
{"formula": "NiPdNbTe3", "space_group": "P2_1/m", "property": "plasma frequency and Fermi velocity", "method": {"name": "r²SCAN+rVV10", "program": "The DFT code and BoltzTraP2 26.3.1", "known_error": "In our tests on 28 metals, its plasma frequencies missed the measured ones by 13% in the median and were mostly too high, most of all in the magnets Fe and FeSn, at 1.7 and 2.6 times the measured."}, "notes": ["BoltzTraP2 interpolated the bands from 11400 irreducible k-points. The sums over the Fermi surface are at 300 K, without spin–orbit coupling. The plasma frequency is Drude's, unscreened. All electrons are taken to have one mean free path λ, which isn't calculated. Correlations that make electrons heavier are left out."], "values": {"plasma_frequency_eV": 2.09, "rms_fermi_velocity_1e5_m_per_s": 2.97, "resistivity_times_mean_free_path_1e-16_ohm_m2": 36.5, "lowest_plasma_frequency_eV": 0.96, "highest_plasma_frequency_eV": 3.04, "resistivity_times_mean_free_path_along_best_axis_1e-16_ohm_m2": 18.0, "resistivity_times_mean_free_path_along_worst_axis_1e-16_ohm_m2": 155}, "structure": {"cell": {"a": 7.667, "b": 3.719, "c": 10.39, "beta": 106.19}, "sites": [["Ni", "2e", 0.0923, 0.25, 0.0886], ["Pd", "2e", 0.5567, 0.25, 0.4249], ["Nb", "2e", 0.7228, 0.25, 0.7069], ["Te", "2e", 0.0813, 0.25, 0.8415], ["Te", "2e", 0.191, 0.25, 0.4784], ["Te", "2e", 0.4369, 0.25, 0.1572]], "relaxed_in": "r²SCAN+rVV10", "starting_structure": "a calculated one from the Open Quantum Materials Database"}, "ground_state": {"method": "r²SCAN+rVV10", "program": "dft", "energy_above_hull_meV_per_atom": 30, "magnetic_order": "none"}, "notes_on_the_results": {"notes": ["The plasma frequency is 3.04 eV along b, 1.71 at 22° from [101] and 0.96 at 5° from [10−1], with a root mean square of 2.09. On their own k-mesh, these sums have 0.45 states per eV and atom at the Fermi level.", "The resistivity times λ is 18.0 × 10⁻¹⁶ Ω m² along b, 49.1 at 19° from [101] and 155 along [10−1], with a harmonic mean of 36.5.", "The remaining notes are on the crystal's structure and ground state.", "The crystal lies 30 meV per atom above another structure of this formula, one from OQMD in space group P2_1/m too but with its atoms arranged differently."]}, "run_times": {"this_property": ["r²SCAN+rVV10 single point with band energies, 24 runs (12 atoms, 160 k-points): from 24 s (bands at 320 k-points) to 94 s (bands at 1,140 k-points) on 16 vCPUs, summing to 22 min.", "BoltzTraP2, band interpolation and Boltzmann transport, 4 runs (12 atoms, 6 bands): from 3 s (84 irreducible k-points) to 14 s (1,518 irreducible k-points) on 4 vCPUs (AMD EPYC), summing to 24 s.", "BoltzTraP2, band interpolation and Boltzmann transport, 2 runs (12 atoms, 6 bands): 35 s (4,214 irreducible k-points) and 5.8 min (11,400 irreducible k-points) on 32 vCPUs.", "Together these used 9.4 vCPU-hours."]}}